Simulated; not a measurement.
{"formula": "CaTaAsO6", "space_group": "P-31c", "property": "band gap under pressure", "method": {"name": "r²SCAN, from cells of slightly less and more volume with the shape and atoms relaxed, at 0 K", "program": "dft", "known_error": "In our tests of r²SCAN on nine mostly stiff crystals without moments, the gap's dE/d ln V was on average 1.0 eV from the measured one and its dE/dP 7 meV per GPa, though a soft crystal's error per GPa can be many times that."}, "notes": ["The slopes leave out spin–orbit coupling, which can change them.", "The remaining notes are on the crystal's structure and ground state.", "In a wide-gap oxide of Ti, V, Nb, Ta, Mo or W, the gap in r²SCAN is typically 0 to 15% below the measured edge of absorption, by our tests."], "values": {"gap_slope_with_pressure_meV_per_GPa": 16.4, "gap_slope_with_log_volume_eV": -1.73, "least_direct_gap_slope_with_log_volume_eV": -1.52, "hydrostatic_bulk_modulus_GPa": 105}, "structure": {"cell": {"a": 5.094, "c": 9.964}, "sites": [["Ca", "2b", 0, 0, 0], ["Ta", "2c", "1/3", "2/3", 0.25], ["As", "2d", "2/3", "1/3", 0.25], ["O", "12i", 0.0217, 0.3859, 0.6452]], "relaxed_in": "r²SCAN", "starting_structure": "a calculated one from the Alexandria database"}, "ground_state": {"method": "r²SCAN", "program": "dft", "energy_above_hull_meV_per_atom": 76, "band_gap_eV": 3.42, "band_gap_with_spin_orbit_eV": 3.4, "magnetic_order": "none"}, "notes_on_the_results": {"notes": ["With 2% less and more volume (steps of 0.02 in ln V), and the shape and atoms relaxed, the pressure changes by +2.20 and −2.02 GPa, which is a bulk modulus of 105 GPa. Each 1% of volume changes a by 0.15% and c by 0.70%.", "The r²SCAN gap changes by +34 meV when squeezed and by −36 meV when stretched, so dE/d ln V is −1.73 eV and dE/dP is 16.4 meV per GPa.", "The least direct gap changes by +29 meV when squeezed and by −32 meV when stretched, so its dE/d ln V is −1.52 eV and its dE/dP is 14.4 meV per GPa."]}, "run_times": {"this_property": ["r²SCAN relaxation in a fixed cell, 5 runs (18 atoms, 256 k-points): from 9 s (1 step) to 16 s (4 steps) on 16 vCPUs (AMD EPYC), summing to 58 s.", "r²SCAN single point with band energies, 3 runs (18 atoms, 48 k-points, bands at 28 k-points): 16 s each on 4 vCPUs (AMD EPYC), summing to 48 s.", "Together these used 19 vCPU-minutes."]}}